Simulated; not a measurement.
{"formula": "AgPdSn2F11", "space_group": "C2/m", "property": "magnetic ground state among collinear orders", "method": {"name": "r²SCAN", "program": "dft", "known_error": "On insulators without a U in our tests, it told rightly whether a magnet has a net moment or is an antiferromagnet in 124 of 135, missed measured ordered moments by 0.4 μB on average, and gave an order to 9 of 22 that really have none. Its competing phases and elements may have used one too. Put on one zero, their energies agreed within 0.13 meV per atom in nine of ten, but about one magnetic run in fifty ended in another state."}, "notes": ["The moments are spins alone, and a site's is that within a sphere whose radius is about 0.4 of its atom's shortest bond.", "A label such as F3 counts that element's sites, in the structure's order.", "The values with spin–orbit coupling rest on a further run, with no atom moved and the spins started along c. All the others leave it out."], "caution": "Some of these results are doubtful; see the notes after them.", "structure": {"cell": {"a": 9.207, "b": 6.917, "c": 7.738, "beta": 114.21}, "sites": [["Ag", "2a", 0, 0, 0], ["Pd", "2c", 0, 0, 0.5], ["Sn", "4i", 0.491, 0, 0.7629], ["F", "2d", 0, 0.5, 0.5], ["F", "4g", 0, 0.336, 0], ["F", "4i", 0.2587, 0, 0.666], ["F", "4i", 0.2802, 0, 0.1246], ["F", "8j", 0.0234, 0.215, 0.3084]], "relaxed_in": "r²SCAN", "starting_structure": "a calculated one from the Open Quantum Materials Database"}, "values": {"magnetic_order": "antiferromagnetic", "kind_of_order_is_decided_in_this_method": true, "net_moment_μB_per_formula_unit": 0.0, "site_moments_μB": {"Pd": [1.45, -1.45], "F3": [0.04, -0.04], "F5": [0.05, -0.05]}, "with_spin_orbit": {"sizes_of_spin_moments_μB": {"Pd": 1.44}}, "without_it_on_the_same_k_points": {"sizes_of_spin_moments_μB": {"Pd": 1.45}}, "list_of_orders": [{"order": "the ground state's order (spins opposed in all of the Pd–Pd pairs at 5.76 Å and all at 7.74 Å)", "energy_meV_per_magnetic_atom": -10.7}, {"order": "spins opposed in all of the Pd–Pd pairs at 5.76 Å and none at 7.74 Å", "energy_meV_per_magnetic_atom": -10.1}, {"order": "spins opposed in half of the Pd–Pd pairs at 5.76 Å and all at 7.74 Å", "energy_meV_per_magnetic_atom": -5.7}, {"order": "spins opposed in half of the Pd–Pd pairs at 5.76 Å and none at 7.74 Å", "energy_meV_per_magnetic_atom": -4.7}, {"order": "parallel spins", "energy_meV_per_magnetic_atom": 0}]}, "ground_state": {"method": "r²SCAN", "program": "dft", "energy_above_hull_meV_per_atom": 23}, "notes_on_the_results": {"notes": ["By their coarse meshes of k-points, the list's energies can be several meV off.", "Spins are opposed in all of the Pd–Pd pairs at 5.76 Å and in none at 6.92 Å.", "This is the lowest state found from seven collinear starts. The list's distances and energies, per Pd, are from rougher runs with fewer k-points, on the structure relaxed from parallel spins. With the full k-points, and relaxed only where that promised a gain, this state lies 10.7 meV per Pd below parallel spins. Relaxing this order promised next to no gain, so its structure is the one to which the parallel start relaxed. The list leaves out further states, from −0.9 up.", "Without a U, the gap in r²SCAN of a compound with moments on an open d shell can be several times too narrow."]}}